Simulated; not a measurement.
{"step": "C• + H₂ → C–H + H", "site": "a dangling bond on C, backed by three Si (a C adatom on the hollow site)", "place": "0.5 Å into the amorphous SiO₂ from interface 1, the Si face, (0001), of 4H-SiC under SiO₂", "stack": "SiO₂ on the polar faces of 4H-SiC (model 4)", "series": ["the step X• + H₂ → X–H + H (X is the site's own atom), at the dangling bonds in a stack of SiO₂ on the polar faces of 4H-SiC (model 4)"], "model": "The clean cell has 280 atoms and is 11.1 × 11.1 Å in the plane. It repeats 15 Å of 4H-SiC and 11 Å of amorphous SiO₂, with no vacuum. In the plane the 4H-SiC has r²SCAN's lattice constant (a = 3.078 Å). The film is one small, fully bonded network of about 2.3 g/cm³, which stands in for the glass. Interface 1 has 11 Si–O bonds to the film, with one C adatom on a hollow between three Si (the H3 site) and one C atom on a Si site of the top plane. Interface 2 has six C–Si and three C–O bonds to the film. The cell is one of 48 networks that were annealed by switching bonds under a model of springs, with eight H atoms on chosen sorts of site. The learned potential PET-MAD relaxed the lowest, and r²SCAN chose among eight for a low energy, a clean gap, a small field in the channel and a usual density. The cell was aged until 47 anneals and pushes with PET-MAD proposed nothing that r²SCAN put 0.01 eV lower. r²SCAN then relaxed its atoms and its period. A real interface has many local structures, and this is only one.", "method": "Plane-wave PAW DFT in our DFT code, with waves that fade out about a cutoff of 510 eV and end at 561, the one k-point (¼, ¼, ¼) and 0.01 eV of Gaussian smearing. A model of springs sketched routes for this step, with its possible partners and the sides from which they meet. A learned potential followed those, and proposed 2 routes. The meta-GGA r²SCAN took a single point at each one's top, and relaxed the ends of the lowest 1, with all atoms free in a fixed lattice. It ran a climbing-image nudged elastic band of five inner images on 1 of them. The screened hybrid HSE06 then relaxed that route's ends and band again. The values in the double range-separated hybrid HISS and the long-range corrected hybrid LC-ωPBE are single points on HSE06's structures. The values in r²SCAN+rVV10 and the GGA RPBE are single points on r²SCAN's structures. The periodic images of each stage's fitted dipole are removed by this study's own model of layered dielectrics. Every functional's start, top and end were solved with a search for lower electronic states. This is one step at one site of one model, and another mechanism can be lower. The energies have no vibrations, tunnelling or temperature.", "known_errors": "Against 10 measured activation energies of H₂'s reaction with dangling bonds and of the H's loss, with zero-point terms, HSE06 was 0.35 eV off on average (16% of their size). That missed our marks, but beat predicting no change between like cases. The others' mean misses were: HISS 0.36 eV (17%), r²SCAN 0.39 eV (18%). At the Si and Ge of a channel, its barriers counted from H₂ in the gas were on average 0.33 eV too low (21%), and its energies to free an H atom 0.48 eV too high (18%). Some of the measured barriers count from H₂ dissolved in the oxide, which could move that first error by 0.1 eV (6%) either way. Those are all in Si, SiGe, SiC or SiO₂, and no other material's, passivant's or step's energy was checked. In 162 cases drawn at random, a wider search from another seed found a top over 0.1 eV lower in r²SCAN for 11, by up to 1.05 eV (65% of its barrier). In 124 cases, VASP's r²SCAN barrier on the same structures differed by 0.01 eV on average (0.9%). A site alone was relaxed once from the clean stack's structure, with no search for lower forms. ", "notes": ["In HSE06 and r²SCAN the H that is given off ends bonded to Si171, and not as a free atom."], "conventions": "The reaction energy is the end's less the start's. Each is this route's own local minimum, with the reactants or the products side by side, and their lowest form can lie well under it. Atoms keep their numbers in the clean stack, but for added ones and the site's own H, which follow those, and z runs across the layers. Each near atom is given in one periodic image, so a bond may cross the cell's edge. An IAO charge is an atom's charge in our DFT code's intrinsic atomic orbitals.", "bonds_in_HSE06": {"broken": ["Si171–C181", "H281–H282"], "formed": ["Si171–H282", "C181–H281"]}, "barrier_eV": {"HSE06": 0.41, "HISS": 0.51, "LC-ωPBE": 0.52, "r²SCAN": 0.43, "r²SCAN+rVV10": 0.44, "RPBE": 0.39}, "reverse_barrier_eV": {"HSE06": 2.73, "HISS": 3.05, "LC-ωPBE": 3.12, "r²SCAN": 2.66, "r²SCAN+rVV10": 2.64, "RPBE": 2.39}, "reaction_energy_eV": {"HSE06": -2.32, "HISS": -2.54, "LC-ωPBE": -2.6, "r²SCAN": -2.23, "r²SCAN+rVV10": -2.21, "RPBE": -2.0}, "eV over the neutral dangling bond alone and H₂ in the gas": {"start": {"HSE06": 0.11, "HISS": 0.08, "LC-ωPBE": 0.11, "r²SCAN": 0.04, "r²SCAN+rVV10": -0.06, "RPBE": 0.3}, "top": {"HSE06": 0.52, "HISS": 0.59, "LC-ωPBE": 0.63, "r²SCAN": 0.48, "r²SCAN+rVV10": 0.37, "RPBE": 0.69}, "end": {"HSE06": -2.21, "HISS": -2.46, "LC-ωPBE": -2.49, "r²SCAN": -2.19, "r²SCAN+rVV10": -2.27, "RPBE": -1.7}}, "eV over the neutral passivated site alone and a free H atom": {"start": {"HSE06": 0.23, "HISS": 0.24, "LC-ωPBE": 0.3, "r²SCAN": -0.03, "r²SCAN+rVV10": -0.11, "RPBE": 0.16}, "top": {"HSE06": 0.64, "HISS": 0.75, "LC-ωPBE": 0.82, "r²SCAN": 0.4, "r²SCAN+rVV10": 0.33, "RPBE": 0.56}, "end": {"HSE06": -2.09, "HISS": -2.29, "LC-ωPBE": -2.3, "r²SCAN": -2.27, "r²SCAN+rVV10": -2.32, "RPBE": -1.83}}, "reaction_energy_between_the_separated_parts_eV": {"HSE06": -0.12, "HISS": -0.16, "LC-ωPBE": -0.2, "r²SCAN": 0.08, "r²SCAN+rVV10": 0.04, "RPBE": 0.14}, "agreement_of_the_functionals": {"spread_of_the_barrier": "0.13 eV, or 32% of HSE06's barrier", "all_give_the_reaction_energy_one_sign": true}, "paths": {"HSE06": {"distance_along_it_angstrom": [0.0, 1.18, 2.22, 3.08, 3.99, 5.04, 6.02], "uncorrected_energy_eV": [0.0, 0.09, 0.41, -0.1, -0.16, -0.73, -2.32], "lengths_angstrom": {"Si171–C181": [1.97, 1.97, 1.97, 1.99, 1.99, 2.12, 2.8], "Si171–H282": [3.43, 3.56, 3.35, 3.49, 3.08, 1.96, 1.48], "C181–H281": [2.65, 2.13, 1.37, 1.08, 1.08, 1.08, 1.08], "H281–H282": [0.74, 0.75, 0.89, 1.97, 2.32, 2.25, 2.45]}}, "r²SCAN": {"distance_along_it_angstrom": [0.0, 1.21, 2.26, 3.24, 4.18, 5.14, 6.02], "uncorrected_energy_eV": [0.0, 0.09, 0.43, -0.01, -0.06, -1.12, -2.23], "lengths_angstrom": {"Si171–C181": [1.98, 1.97, 1.97, 2.0, 2.01, 2.22, 2.81], "Si171–H282": [3.45, 3.56, 3.36, 3.39, 2.86, 1.78, 1.48], "C181–H281": [2.68, 2.14, 1.36, 1.08, 1.08, 1.08, 1.08], "H281–H282": [0.74, 0.74, 0.91, 2.06, 2.3, 2.25, 2.47]}}}, "hydrogen's_vibrations_in_r²SCAN": {"moving_atoms_with_all_others_held": ["H281", "H282"], "harmonic_modes_per_cm": {"start": ["53i", 184, 266, 312, 368, 4413], "top": ["1044i", 273, 488, 876, 987, 1679], "end": [439, 742, 830, 935, 2182, 3108], "H₂ in the gas": [4437]}, "zero_point_energy_to_add_eV": {"barrier": {"H": -0.077, "D": -0.054}, "top_over_H₂_in_the_gas": {"H": -0.01, "D": -0.01}, "reverse_barrier": {"H": -0.244, "D": -0.172}, "reaction_energy": {"H": 0.167, "D": 0.118}}}, "rates": {"about": "Estimates as (kT/h) exp(−barrier/kT), with any zero-point term above, and with no entropy or tunnelling. They are for atoms that already lie as at that end, so the supply of a reactant isn't in them. A barrier under 0.15 eV has none, nor has a path with no top between its ends, or an end that is held or that lies over a dip. The isotope ratio is from the harmonic partition functions of the modes above. An error of 0.1 eV is a factor of 18 at 125 °C, and of 6 at 400 °C.", "forward at 125 °C": {"log10_per_second": {"HSE06": 8.7, "HISS": 7.4, "LC-ωPBE": 7.3, "r²SCAN": 8.5, "r²SCAN+rVV10": 8.3, "RPBE": 9.0}, "spread_in_decades": 1.7, "rate_over_that_with_D_for_every_moving_H": 3.9}, "forward at 400 °C": {"log10_per_second": {"HSE06": 10.7, "HISS": 9.9, "LC-ωPBE": 9.8, "r²SCAN": 10.5, "r²SCAN+rVV10": 10.4, "RPBE": 10.8}, "spread_in_decades": 1.0, "rate_over_that_with_D_for_every_moving_H": 2.7}, "reverse at 125 °C": {"log10_per_second": {"HSE06": -18.5, "HISS": -22.6, "LC-ωPBE": -23.5, "r²SCAN": -17.7, "r²SCAN+rVV10": -17.4, "RPBE": -14.2}, "spread_in_decades": 9.3, "rate_over_that_with_D_for_every_moving_H": 7.2}, "reverse at 400 °C": {"log10_per_second": {"HSE06": -5.5, "HISS": -7.9, "LC-ωPBE": -8.4, "r²SCAN": -4.9, "r²SCAN+rVV10": -4.8, "RPBE": -2.9}, "spread_in_decades": 5.5, "rate_over_that_with_D_for_every_moving_H": 3.1}}, "electrons_in_HSE06": {"gap of 4H-SiC, eV": 3.13, "start": {"iao_charges": {"H281": -0.01, "H282": 0.01, "C181": -0.69}, "hirshfeld_spins": {"C181": 0.69}, "localised orbitals over the valence edge of 4H-SiC": [{"eV": -0.12, "spin": "up", "filling": 1.0, "largest_shares": {"C181": 0.4, "C156": 0.07, "C164": 0.06, "C157": 0.06}}, {"eV": 2.62, "spin": "down", "filling": 0.0, "largest_shares": {"C181": 0.49}}]}, "top": {"iao_charges": {"H281": 0.08, "H282": 0.0, "C181": -0.76}, "hirshfeld_spins": {"C181": 0.41, "H282": 0.3, "H281": 0.07}, "localised orbitals over the valence edge of 4H-SiC": [{"eV": 0.35, "spin": "up", "filling": 1.0, "largest_shares": {"C181": 0.31, "H282": 0.26, "H281": 0.09, "C164": 0.05}}, {"eV": 2.97, "spin": "down", "filling": 0.0, "largest_shares": {"C181": 0.29, "H282": 0.26, "H281": 0.08, "Si171": 0.05}}]}, "end": {"iao_charges": {"H281": 0.18, "H282": -0.11, "C181": -0.66}, "hirshfeld_spins": {"C181": 0.63}, "localised orbitals over the valence edge of 4H-SiC": [{"eV": 0.09, "spin": "up", "filling": 1.0, "largest_shares": {"C181": 0.5}}, {"eV": 3.04, "spin": "down", "filling": 0.0, "largest_shares": {"C181": 0.42, "Si180": 0.07, "Si168": 0.07}}]}}, "ends_in_HSE06": {"start": [{"atom": "H281", "bonds_angstrom": {"H282": 0.743}}, {"atom": "H282", "bonds_angstrom": {"H281": 0.743}}, {"atom": "C181", "bonds_angstrom": {"Si168": 1.96, "Si180": 1.964, "Si171": 1.969}, "bond_angles_degrees": [88.9, 89.4, 89.7]}], "end": [{"atom": "H281", "bonds_angstrom": {"C181": 1.078}}, {"atom": "H282", "bonds_angstrom": {"Si171": 1.48}}, {"atom": "C181", "bonds_angstrom": {"H281": 1.078, "Si180": 1.9, "Si168": 1.929}, "bond_angles_degrees": [89.3, 132.2, 138.2]}]}, "near_atoms_in_HSE06_angstrom": {"start": {"H282": [1.18, 0.73, 0.03], "H281": [0.85, 0.07, -0.02], "C181": [-0.58, -1.01, -1.98], "O253": [-1.29, -1.19, 1.52], "O262": [0.6, 0.05, 2.77], "Si209": [-0.99, -0.01, 2.58], "O268": [0.5, -2.86, 0.47], "O277": [-1.57, 1.42, 2.11], "O264": [0.12, 2.57, -1.53], "Si218": [-0.97, -2.73, 1.16], "Si171": [0.96, -0.57, -3.13], "Si180": [-1.72, 0.12, -3.11], "C157": [-0.11, 0.81, -3.83], "O278": [3.91, 0.21, 0.72], "O246": [3.29, 1.67, -1.43], "O252": [2.54, 1.85, 2.4], "O224": [-2.26, -3.21, 0.34], "Si168": [-0.96, -2.54, -3.14], "O241": [1.87, -3.57, -1.55], "Si191": [3.61, 0.64, 2.27], "O260": [-3.63, -2.01, -1.63], "C159": [2.78, -0.02, -3.59], "C156": [0.75, -2.31, -3.85], "Si202": [4.49, 1.22, -0.43], "C164": [-2.31, -1.49, -3.9], "O248": [4.41, -1.49, -1.51], "Si176": [4.13, -1.29, -3.12], "Si178": [-3.96, -1.98, -3.23]}, "top, those over 0.1 Å from the start": {"H282": [0.0, 0.0, 0.0], "H281": [-0.29, -0.48, -0.69], "O253": [-1.38, -1.29, 1.64]}, "end, those over 0.1 Å from the start": {"H282": [1.24, -0.51, -1.64], "H281": [-0.97, -1.0, -0.72], "C181": [-1.2, -1.13, -1.77], "Si171": [1.17, -0.51, -3.12], "C157": [-0.1, 0.76, -3.74], "C159": [2.88, 0.02, -3.72], "C156": [0.73, -2.25, -3.75]}}, "run_times": ["r²SCAN relaxation in our DFT code (280 atoms): 35 s on 16 vCPUs (AMD EPYC).", "r²SCAN single point with a search for lower states in our DFT code (280 atoms): 129 s on 16 vCPUs (AMD EPYC).", "sketches of the reaction's routes from a model of springs: 3 s on 2 vCPUs (AMD EPYC).", "searches for saddles and their ends with a learned potential, and not DFT (281 atoms): 117 s on one shared H100.", "r²SCAN single point in our DFT code, 2 runs (281 atoms): 123 to 170 s each on 16 vCPUs (AMD EPYC 9755).", "r²SCAN relaxation of a reaction's end in our DFT code, 2 runs (281 atoms): 199 to 227 s each on 16 vCPUs (AMD EPYC 9755, Intel Xeon).", "r²SCAN elastic band in our DFT code (281 atoms): 3,214 s on 16 vCPUs (AMD EPYC 9755).", "r²SCAN single point with a search for lower states in our DFT code, 4 runs (279 to 281 atoms): 13 to 20 s each on one H100.", "r²SCAN relaxation of a reaction's end in our DFT code (279 atoms): 13 s on one H100.", "HSE06 relaxation in our DFT code (280 atoms): 266 s on 16 vCPUs (AMD EPYC).", "HSE06 single point with a search for lower states in our DFT code (280 atoms): 32 s on one H200.", "HSE06 relaxation of a reaction's end in our DFT code, 3 runs (279 to 281 atoms): 19 s each on one H100.", "HSE06 elastic band in our DFT code (281 atoms): 198 s on one H100.", "HSE06 single point with a search for lower states in our DFT code, 4 runs (279 to 281 atoms): 33 to 43 s each on one H100.", "HISS single point with a search for lower states in our DFT code, 4 runs (279 to 281 atoms): 45 to 59 s each on one H100.", "HISS single point with a search for lower states in our DFT code (280 atoms): 51 s on one H200.", "RPBE single point with a search for lower states in our DFT code, 4 runs (279 to 281 atoms): 12 to 18 s each on one H100.", "RPBE single point with a search for lower states in our DFT code (280 atoms): 58 s on 16 vCPUs (AMD EPYC).", "r²SCAN+rVV10 single point with a search for lower states in our DFT code, 4 runs (279 to 281 atoms): 14 to 19 s each on one H100.", "r²SCAN+rVV10 single point with a search for lower states in our DFT code (280 atoms): 80 s on 16 vCPUs (AMD EPYC).", "LC-ωPBE single point with a search for lower states in our DFT code, 4 runs (279 to 281 atoms): 66 to 89 s each on one H100.", "LC-ωPBE single point with a search for lower states in our DFT code (280 atoms): 71 s on one H200.", "r²SCAN displacements of hydrogen in our DFT code, 3 runs (281 atoms): 1,021 to 1,652 s each on 16 vCPUs (Intel Xeon)."]}